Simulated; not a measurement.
{"material": "amorphous Si₂N₂O", "defect": "Ta in place of Si", "method": "These results are calculated by density functional theory, in the hybrid HSE06 unless a key names another functional. The film is modelled by 6 periodic cells, with no surface, which were chosen from 32 for a low energy, a wide gap and few dangling bonds. First the learned potential PET-MAD-S 1.6 quenched 1 from the melt at about 60 K/ps, with springs to keep hot anions from pairing; learned NEP potentials quenched 5 from the melt at about 4 K/ps and a chosen density, with springs against gas molecules, and the learned PET-MAD-S 1.6 annealed those. r²SCAN then aged each by keeping whichever of over 100 local disturbances lowered it, and r²SCAN+rVV10 relaxed it to zero stress. Plain r²SCAN then relaxed its atoms once more. Each site is a random Si atom of a cell. The film only relaxes about the defect, and isn't melted or annealed with it, so an impurity that was there during growth may be bonded otherwise. Our plane-wave PAW DFT code relaxed each charge at fixed volume and spin, first in r²SCAN (500 eV) from distorted starts and from the neighbouring charges' structures, and then in HSE06 (450 eV) from the best of those, at the k-point (¼, ¼, ¼), with Γ too for the band edges. Spin–orbit coupling and zero-point motion are left out. Charged cells have Kumagai and Oba's correction, and vertical levels that of Gake et al., both in our own code, with the film's dielectric constants from perturbation theory in r²SCAN, at Γ in one to three of its cells.", "known_error": "In our tests, mostly on vacancies, H and main-group guests in oxides and nitrides, a site's thermodynamic level in HSE06 moved by 0.05 eV in VASP at the same structures (root mean square), by 0.2 in a cell four times as large, and by 0.2 with 60% more starts, which moved a mean of six sites by 0.1. Most hardly moved, and a few by 1 eV or more. Those starts moved HSE06's vertical levels by 0.4 eV, and formation energies in both HSE06 and r²SCAN by 0.2, apart from two sites in Si₃N₄. Where we compared them, HSE06's gaps of such cells lay from about 1.5 eV under measured ones (SiO₂ and AlN) to about 1 over (Nb₂O₅), so whether a level near an edge is in a real film's gap isn't settled.", "check_against_measurements": "We found no measured level of an identified defect in an amorphous nitride. In HSE06, eleven vertical levels in amorphous oxides were 0.9 eV from measured absorption, photoemission and detrapping energies (root mean square), which misses our bar of 0.6, though an absorption also has the attraction that these leave out. The error in a change was 1.2 eV, against 2.1 for predicting none. HSE06's thermodynamic levels in two silicate glasses failed against redox potentials in melts: under 80% of pairs were in order, and changes were worse than predicting none. A melt compensates each charge and these cells don't, and the errors follow the defect's charge, by about 1 eV for each unit.", "definitions": "A level is the Fermi level at which two relaxed charges are equal in energy, whatever barrier lies between them. A vertical level keeps the atoms of its first charge, and has no attraction between electron and hole. Each method's edges are its own highest filled and lowest empty levels of the same cell with nothing added. They can be tail states, and they and the film's own traps can lie on the miscoordinated atoms that a fast quench leaves. U is the level at which a charge gains an electron less that at which it loses one. It is given only at sites where every carrier is on or beside the defect, and the spin on the Ta changes in both steps with no bond between anions made or broken, so its mean needn't be the difference of the mean levels. A carrier counts as spread if under about half of it lies in a sphere of 15 atoms' volume. So small a cell can't hold a shallow, hydrogen-like state. A state with no unpaired electron is spin-restricted. Each method has its own state of each charge, which is the lowest that it found, except that one with a spread carrier has to be 0.7 eV lower to count, and one with a carrier trapped elsewhere 0.5 eV. Charges that weren't tried can be lower, as the film itself can trap further carriers. A bond is any contact within 0.45 Å of the covalent radii's sum that no third atom bridges at over 80°. Formation energies have the Fermi level at the method's own valence edge, and exchange atoms with bcc Ta and Si. They leave out what the glass itself gained, where undoing the defect shows a gain. If the Ta held all the change, its formal valence would be the charge plus 4. An atom's spin or share is that in its Voronoi cell.", "charges_tried": ["+1", "0", "−1"], "site": "4 of 6", "place_angstrom": [8.3, 4.97, 2.28], "bonds_of_the_Si_that_was_there_in_r2scan": "O at 1.66, N at 1.73, N at 1.79, N at 1.80 Å", "the_host_cells_atoms_by_number_of_bonds_in_r2scan": {"N": {"2": 1, "3": 42, "4": 1}, "O": {"2": 21, "3": 1}, "Si": {"4": 43, "5": 1}}, "structure_before_relaxing_made_from_the_r2scan_host": {"lattice_angstrom": [[10.914, -0.054, 0.13], [-0.053, 10.966, 0.241], [0.13, 0.241, 10.804]], "positions_angstrom": {"N1": [7.07, 7.89, 7.65], "N2": [8.35, 8.56, 3.06], "N3": [9.15, 5.31, 3.82], "N4": [4.66, 2.95, 1.29], "N5": [0.16, 7.31, 9.92], "N6": [0.18, 7.77, 3.77], "N7": [9.4, 1.36, 2.13], "N8": [4.72, 7.59, 9.45], "N9": [7.15, 4.11, 5.3], "N10": [1.96, 6.48, 0.44], "N11": [10.13, 6.5, 1.86], "N12": [2.48, 6.41, 8.42], "N13": [0.32, 10.53, 9.38], "N14": [7.04, 9.57, 5.29], "N15": [10.69, 0.41, 7.08], "N16": [4.58, 2.88, 9.33], "N17": [0.65, 8.8, 1.21], "N18": [1.11, 5.06, 3.79], "N19": [4.57, 0.67, 7.57], "N20": [6.7, 1.43, 5.86], "N21": [6.26, 9.37, 9.93], "N22": [10.74, 10.15, 3.73], "N23": [9.74, 8.45, 8.15], "N24": [2.72, 9.41, 2.91], "N25": [6.81, 4.29, 10.28], "N26": [9.08, 0.67, 4.9], "N27": [0.22, 2.04, 4.36], "N28": [8.83, 8.58, 10.92], "N29": [4.14, 2.86, 6.56], "N30": [2.09, 1.67, 8.58], "N31": [4.63, 4.91, 4.65], "N32": [6.81, 4.12, 2.55], "N33": [9.22, 5.74, 6.67], "N34": [9.28, 2.9, 6.58], "N35": [4.42, 7.42, 1.33], "N36": [1.86, 0.17, 0.3], "N37": [9.03, 4.03, 0.93], "N38": [4.16, 11.0, 5.42], "N39": [3.83, 0.69, 2.48], "N40": [4.1, 5.25, 10.42], "N41": [7.07, 0.14, 3.15], "N42": [5.15, 9.08, 3.41], "N43": [2.75, 3.19, 3.56], "N44": [4.99, 5.14, 7.8], "O45": [4.12, 9.87, 0.55], "O46": [9.26, 8.27, 5.68], "O47": [2.71, 5.19, 6.16], "O48": [7.08, 1.91, 0.96], "O49": [8.5, 10.62, 9.13], "O50": [2.2, 10.32, 7.25], "O51": [0.53, 4.55, 7.42], "O52": [0.39, 3.21, 2.02], "O53": [0.66, 7.03, 6.59], "O54": [3.16, 6.91, 3.8], "O55": [2.4, 3.08, 10.89], "O56": [7.64, 10.5, 0.95], "O57": [7.62, 6.35, 1.67], "O58": [9.33, 3.99, 8.99], "O59": [6.92, 3.19, 7.84], "O60": [5.27, 2.46, 3.88], "O61": [7.24, 6.82, 5.12], "O62": [8.61, 6.26, 9.69], "O63": [4.64, 9.01, 7.33], "O64": [10.91, 2.27, 10.65], "O65": [2.31, 8.95, 9.78], "O66": [3.49, 5.1, 2.18], "Si67": [10.14, 1.57, 5.9], "Si68": [4.92, 8.69, 10.79], "Si69": [10.18, 0.81, 3.57], "Si70": [3.12, 10.66, 1.51], "Si71": [9.83, 4.28, 7.47], "Si72": [10.1, 2.67, 1.21], "Si73": [4.06, 10.4, 3.85], "Si74": [8.49, 4.71, 10.17], "Si75": [4.24, 4.56, 6.29], "Si76": [7.34, 8.14, 6.09], "Si77": [5.95, 3.99, 4.05], "Si78": [0.45, 7.12, 0.78], "Si79": [3.76, 2.05, 8.1], "Si80": [3.02, 5.13, 3.75], "Si81": [7.46, 0.29, 4.84], "Si82": [9.49, 7.61, 9.65], "Si83": [1.08, 3.31, 3.5], "Si84": [1.27, 9.93, 10.63], "Si85": [4.96, 1.43, 6.0], "Si86": [6.85, 9.4, 3.58], "Si87": [3.91, 3.59, 10.72], "Si88": [3.82, 10.33, 7.02], "Si89": [7.53, 2.85, 6.39], "Si90": [4.01, 2.37, 2.79], "Si91": [1.83, 7.37, 9.63], "Si92": [4.12, 6.09, 8.93], "Si93": [8.19, 5.49, 5.26], "Si94": [9.91, 10.19, 8.44], "Si95": [7.82, 0.76, 1.75], "Si96": [9.74, 8.76, 4.12], "Si97": [0.96, 9.08, 2.88], "Si98": [5.79, 8.5, 8.45], "Si99": [8.69, 7.56, 1.66], "Si100": [5.88, 3.93, 8.82], "Si101": [3.5, 6.02, 0.91], "Si102": [1.57, 5.78, 7.13], "Si103": [6.31, 3.32, 1.07], "Si104": [1.55, 1.88, 10.25], "Si105": [3.93, 7.98, 2.88], "Si106": [10.0, 7.32, 6.88], "Si107": [7.79, 9.88, 10.4], "Si108": [1.26, 0.34, 7.84], "Si109": [10.73, 6.05, 3.49], "Ta110": [8.3, 4.97, 2.28]}}, "gap_in_hse06_ev": 4.78, "gap_in_r2scan_ev": 3.81, "levels": [{"charges": "+1/0", "above_valence_edge_in_hse06_ev": 2.71, "below_conduction_edge_in_hse06_ev": 2.07, "above_valence_edge_in_r2scan_ev": 2.15}, {"charges": "0/−1", "above_valence_edge_in_hse06_ev": 2.52, "below_conduction_edge_in_hse06_ev": 2.26, "above_valence_edge_in_r2scan_ev": 1.68, "notes_on_hse06": ["Here a carrier lies mainly on the film's atoms beyond the defect's first neighbours at charge −1, in a trap that the film has anyway or that the defect made."]}, {"charges": "+1/−1", "above_valence_edge_in_hse06_ev": 2.61, "below_conduction_edge_in_hse06_ev": 2.16, "above_valence_edge_in_r2scan_ev": 1.92, "notes_on_hse06": ["Here a carrier lies mainly on the film's atoms beyond the defect's first neighbours at charge −1, in a trap that the film has anyway or that the defect made."]}], "vertical_levels": [{"from_charge": "+1", "to_charge": "0", "above_valence_edge_in_hse06_ev": 3.5, "below_conduction_edge_in_hse06_ev": 1.28}, {"from_charge": "0", "to_charge": "+1", "above_valence_edge_in_hse06_ev": 1.9, "below_conduction_edge_in_hse06_ev": 2.88}, {"from_charge": "0", "to_charge": "−1", "above_valence_edge_in_hse06_ev": 5.07, "below_conduction_edge_in_hse06_ev": -0.3, "notes_on_hse06": ["Here it lies within the conduction band."]}], "states_in_hse06": [{"charge": "+1", "unpaired_electrons": 0, "lowest_of_the_charges_tried_at_fermi_levels": "below 2.61 eV", "formation_energy_in_r2scan_ev": -0.72, "correction_included_in_hse06_ev": 0.45, "bonds_of_the_added_Ta": "O at 1.88, N at 1.93, N at 1.97, N at 1.99, N at 2.23 Å", "unpaired_electrons_tried_in_either_method": [0], "starts": {"HSE06": 1, "r²SCAN": 8}, "largest_force_ev_per_angstrom": 0.012, "relaxed_positions_of_atoms_that_moved_over_0.15_angstrom": {"N3": [9.27, 5.38, 4.04], "N37": [9.08, 3.93, 0.8], "O57": [7.53, 6.59, 1.69], "Si99": [8.7, 7.73, 1.69], "Si109": [10.8, 6.11, 3.62]}}, {"charge": "0", "unpaired_electrons": 1, "carriers": "on or beside the defect", "formation_energy_in_r2scan_ev": 1.44, "bonds_of_the_added_Ta": "O at 1.91, N at 1.99, N at 2.04, N at 2.05, N at 2.25 Å", "atoms_with_most_spin": [{"atom": "Ta110", "spin": 0.69}], "unpaired_electrons_tried_in_either_method": [1], "starts": {"HSE06": 1, "r²SCAN": 8}, "largest_force_ev_per_angstrom": 0.009, "relaxed_positions_of_atoms_that_moved_over_0.15_angstrom": {"N2": [8.44, 8.72, 3.14], "N3": [9.32, 5.44, 4.08], "N32": [6.62, 4.18, 2.48], "N37": [9.08, 3.88, 0.81], "O57": [7.45, 6.7, 1.85], "Si99": [8.68, 7.74, 1.73], "Si109": [10.81, 6.13, 3.62]}}, {"charge": "−1", "unpaired_electrons": 0, "carriers": "some trapped elsewhere in the film", "lowest_of_the_charges_tried_at_fermi_levels": "above 2.61 eV", "formation_energy_in_r2scan_ev": 3.12, "correction_included_in_hse06_ev": 0.17, "bonds_of_the_added_Ta": "O at 1.82, N at 1.99, N at 2.01, N at 2.03, N at 2.06 Å", "trapped_pairs": [{"what": "a pair of electrons", "mainly_on": [{"atom": "Si99", "share": 0.33, "from_the_added_atom_angstrom": 3.2, "bonds": "O at 1.65, N at 1.74, N at 1.77 Å"}, {"atom": "Si86", "share": 0.14, "from_the_added_atom_angstrom": 4.7, "bonds": "N at 1.76, N at 1.78, N at 1.81, N at 1.83 Å"}, {"atom": "N2", "share": 0.11, "from_the_added_atom_angstrom": 3.5, "bonds": "Si at 1.69, Si at 1.74, Si at 1.83 Å"}]}], "other_minima": [{"uncorrected_energy_over_this_in_hse06_ev": 0.64, "unpaired_electrons": 0, "carriers": "on or beside the defect"}, {"uncorrected_energy_over_this_in_hse06_ev": 1.98, "unpaired_electrons": 0, "carriers": "on or beside the defect"}], "unpaired_electrons_tried_in_either_method": [0, 2], "starts": {"HSE06": 3, "r²SCAN": 20}, "largest_force_ev_per_angstrom": 0.035, "relaxed_positions_of_atoms_that_moved_over_0.15_angstrom": {"N3": [9.31, 5.41, 4.1], "N11": [10.48, 6.02, 2.03], "N18": [1.24, 4.97, 3.98], "N21": [6.16, 9.52, 9.81], "N28": [8.69, 8.78, 10.79], "N32": [6.79, 4.34, 2.55], "N37": [9.11, 3.94, 0.78], "O48": [7.15, 2.1, 1.12], "O49": [8.43, 10.72, 8.86], "O56": [7.72, 10.85, 0.62], "O57": [7.72, 6.61, 1.46], "Si86": [6.81, 9.36, 3.37], "Si99": [7.8, 8.25, 1.56], "Si107": [7.71, 10.08, 10.18], "Si109": [10.92, 6.01, 3.68], "Ta110": [8.63, 5.22, 2.22]}}]}